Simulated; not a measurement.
{"material": "amorphous Hf₀.₇Ca₀.₃O₁.₇ on 4H-SiC", "family": "amorphous insulators on GaN and silicon carbide", "design": {"channel": "4H-SiC", "host": "Hf", "guest": "Ca", "share": 0.3, "nitrogen": 0}, "what": "one cell of amorphous Hf₀.₇Ca₀.₃O₁.₇", "formula": "Ca11Hf26O63", "method": "Quenched from the melt with the learned potential PET-MAD, which also gave the vibrations, and relaxed with its cell in r²SCAN (our DFT code). The gap with vibrations is from one snapshot, so its difference from the gap at rest is noisy. A gap is at Γ. It passes over one filled level for every 20 anions, and up to as many empty ones that are spread over fewer than ten atoms. The optical permittivity is from r²SCAN in VASP.", "check_against_measurements": {"summary": "Barriers for holes were compared with 18 photoemission values from three groups, mostly of simple oxides on GaN. A change of insulator within one group's values was 0.63 eV off, against 1.03 eV for predicting no change, but among the metal oxides alone it was hardly better than predicting no change. Barriers for electrons failed the same check (1.6 eV off, no better than no change), and oxynitrides, the interface's own dipole and the other properties are unchecked.", "properties": {"barrier for holes": {"bar": "missed, with an error in a change of 0.63 eV, where 0.5 was allowed and predicting no change gives 1.03", "least_change_taken_as_resolved": "0.65 eV"}}, "failed": {"barrier for electrons": "an error in a change of 1.63 eV, against a bar of 0.50 and 1.60 for predicting no change"}}, "known_limit": "Against 12 measured cases on GaN and SiC, ten of this method's conduction edges were within about 0.8 eV, as often high as low. MgO's was about 3 eV too low, and that of an oxide of Al and Ti 1.5 eV too high. So a change in the barrier for electrons between insulators was no better than predicting none.", "caveats": ["By our own rule, a cell is partly crystallised if its cations' strongest Bragg peak is over half a perfect crystal's. Glassy ones have 0.15 to 0.4 of it, and some lie between.", "The hybrid's gaps of these glasses can miss those of real films by about 2 eV either way. Silica's is 9.9 eV against a measured 8.9 (Afanas'ev and Stesmans, 2000), and MgO's barriers on GaN are 2.3 eV for holes and 0.1 for electrons, against a measured 1.2 and 2.8 (Supardan and colleagues, 2019)."], "quench_ps": 13.8, "partly_crystallised": false, "density_g_cm3": 7.278, "optical_permittivity_zz": 3.705, "gap_ev": {"r2scan": 4.75, "hse06": 5.779, "dielectric_dependent_pbe0": 6.71, "dielectric_dependent_pbe0_with_vibrations": 6.483}, "cations": {"Ca": {"anions_around": 6.182, "median_bond_angstrom": 2.387}, "Hf": {"anions_around": 6.115, "median_bond_angstrom": 2.098}}, "largest_force_left_ev_angstrom": 0.032, "structure_from_learned_potential": {"lattice_angstrom": [[11.291, 0.0, 0.0], [0.0, 11.291, 0.0], [0.0, 0.0, 11.291]], "sites_fractional": [["O", 0.7047, 0.9599, 0.8838], ["Hf", 0.2413, 0.7203, 0.37], ["O", 0.1242, 0.5442, 0.912], ["O", 0.6141, 0.8518, 0.3763], ["Hf", 0.3763, 0.3135, 0.8499], ["Hf", 0.5636, 0.0049, 0.4743], ["O", 0.7697, 0.4894, 0.8393], ["Hf", 0.7779, 0.4623, 0.4403], ["O", 0.467, 0.9637, 0.0667], ["O", 0.5141, 0.4549, 0.2562], ["Ca", 0.0611, 0.3386, 0.3334], ["O", 0.3334, 0.8389, 0.2678], ["O", 0.6476, 0.5774, 0.4283], ["O", 0.1291, 0.0595, 0.0101], ["O", 0.1906, 0.8757, 0.4539], ["Ca", 0.0632, 0.0134, 0.5545], ["Ca", 0.3672, 0.052, 0.7145], ["Hf", 0.539, 0.5346, 0.0933], ["O", 0.2473, 0.1101, 0.5002], ["Hf", 0.7903, 0.2528, 0.988], ["O", 0.8742, 0.6021, 0.5287], ["O", 0.7781, 0.2293, 0.8182], ["Hf", 0.2846, 0.9969, 0.3639], ["Ca", 0.3947, 0.8029, 0.9832], ["O", 0.0454, 0.2232, 0.7904], ["O", 0.1377, 0.9549, 0.7506], ["O", 0.1532, 0.4235, 0.1763], ["O", 0.4462, 0.6319, 0.7224], ["O", 0.1758, 0.0639, 0.2429], ["Hf", 0.8384, 0.1658, 0.4144], ["Hf", 0.3774, 0.7768, 0.6494], ["O", 0.1171, 0.6391, 0.4797], ["Ca", 0.2956, 0.1302, 0.0773], ["O", 0.5728, 0.1056, 0.7586], ["O", 0.9187, 0.9296, 0.1731], ["O", 0.4628, 0.409, 0.5117], ["O", 0.9745, 0.8894, 0.9073], ["O", 0.2078, 0.3732, 0.4678], ["O", 0.32, 0.5639, 0.3049], ["Hf", 0.5183, 0.8652, 0.2227], ["Hf", 0.5904, 0.5716, 0.817], ["Ca", 0.594, 0.2868, 0.6446], ["Ca", 0.1536, 0.4975, 0.6069], ["O", 0.4215, 0.929, 0.5539], ["O", 0.2111, 0.7424, 0.9453], ["O", 0.7321, 0.3105, 0.3692], ["Hf", 0.7341, 0.0361, 0.7218], ["O", 0.6597, 0.6264, 0.98], ["Hf", 0.8145, 0.5256, 0.0054], ["Hf", 0.5636, 0.0551, 0.9435], ["O", 0.6986, 0.4151, 0.0808], ["O", 0.8449, 0.7672, 0.3687], ["O", 0.4598, 0.0217, 0.3151], ["O", 0.2233, 0.7006, 0.7099], ["O", 0.696, 0.6482, 0.6973], ["O", 0.4074, 0.4103, 0.0563], ["O", 0.6956, 0.0702, 0.3495], ["Hf", 0.8604, 0.5617, 0.7018], ["Ca", 0.8139, 0.8356, 0.0139], ["O", 0.9716, 0.2418, 0.5136], ["O", 0.9401, 0.1933, 0.2575], ["O", 0.7835, 0.4014, 0.6089], ["Ca", 0.0979, 0.6134, 0.0938], ["O", 0.7568, 0.168, 0.5861], ["O", 0.9912, 0.4276, 0.7205], ["Hf", 0.087, 0.3743, 0.8859], ["O", 0.2598, 0.4378, 0.7744], ["Ca", 0.7138, 0.7445, 0.5227], ["Hf", 0.0918, 0.7929, 0.8195], ["O", 0.5305, 0.4039, 0.8141], ["O", 0.4376, 0.6053, 0.9445], ["O", 0.4083, 0.8706, 0.7954], ["O", 0.5088, 0.1732, 0.4915], ["O", 0.408, 0.147, 0.9117], ["Hf", 0.3403, 0.2659, 0.498], ["O", 0.6432, 0.1707, 0.0456], ["O", 0.5042, 0.6955, 0.1625], ["Hf", 0.0157, 0.0693, 0.1549], ["O", 0.3898, 0.6874, 0.4862], ["Hf", 0.4749, 0.5447, 0.4104], ["O", 0.9113, 0.1268, 0.0057], ["O", 0.9316, 0.3814, 0.9876], ["O", 0.9099, 0.0031, 0.418], ["O", 0.9153, 0.0597, 0.711], ["O", 0.2247, 0.2903, 0.9525], ["Hf", 0.9011, 0.2618, 0.6767], ["Hf", 0.3198, 0.4096, 0.2127], ["Hf", 0.7914, 0.9174, 0.2993], ["Hf", 0.2869, 0.597, 0.8466], ["O", 0.9067, 0.657, 0.0631], ["Ca", 0.5657, 0.2295, 0.2861], ["O", 0.6836, 0.8892, 0.1568], ["O", 0.0982, 0.7087, 0.2623], ["O", 0.9669, 0.6902, 0.7529], ["O", 0.355, 0.2583, 0.2965], ["O", 0.9203, 0.4905, 0.3313], ["Hf", 0.0266, 0.0556, 0.8639], ["O", 0.3658, 0.2499, 0.6833], ["Hf", 0.9755, 0.6519, 0.3774], ["O", 0.6794, 0.9301, 0.5955]]}, "structure_after_r2scan": {"lattice_angstrom": [[11.285, 0.205, -0.513], [0.205, 11.53, 0.229], [-0.513, 0.229, 10.71]], "sites_fractional": [["O", 0.7449, 0.97, 0.9103], ["Hf", 0.231, 0.7064, 0.3437], ["O", 0.014, 0.5734, 0.8745], ["O", 0.6199, 0.8613, 0.3742], ["Hf", 0.3888, 0.3233, 0.8779], ["Hf", 0.5722, 0.0183, 0.4671], ["O", 0.7782, 0.4909, 0.8708], ["Hf", 0.7804, 0.464, 0.4431], ["O", 0.459, 0.9658, 0.0509], ["O", 0.4847, 0.4411, 0.2304], ["Ca", 0.0488, 0.3587, 0.2811], ["O", 0.3273, 0.8371, 0.2542], ["O", 0.6406, 0.5677, 0.4264], ["O", 0.2087, 0.025, 0.9457], ["O", 0.2149, 0.8444, 0.4732], ["Ca", 0.0683, 0.0288, 0.5671], ["Ca", 0.3953, 0.0606, 0.6883], ["Hf", 0.5383, 0.5684, 0.0949], ["O", 0.2521, 0.1003, 0.5021], ["Hf", 0.8662, 0.2177, 0.9982], ["O", 0.9009, 0.5666, 0.5256], ["O", 0.778, 0.221, 0.8272], ["Hf", 0.2985, 0.9734, 0.3822], ["Ca", 0.3254, 0.8631, 0.9445], ["O", 0.0124, 0.2411, 0.8738], ["O", 0.1074, 0.9086, 0.7355], ["O", 0.1331, 0.4645, 0.1014], ["O", 0.4461, 0.6418, 0.7115], ["O", 0.1771, 0.0439, 0.2468], ["Hf", 0.8331, 0.1726, 0.4193], ["Hf", 0.351, 0.7775, 0.6155], ["O", 0.1132, 0.6045, 0.4243], ["Ca", 0.3127, 0.1177, 0.1006], ["O", 0.5755, 0.0972, 0.7979], ["O", 0.8968, 0.9142, 0.1752], ["O", 0.4428, 0.401, 0.4931], ["O", 0.0086, 0.8336, 0.9352], ["O", 0.176, 0.3543, 0.4643], ["O", 0.2991, 0.5639, 0.261], ["Hf", 0.5036, 0.8644, 0.2173], ["Hf", 0.6051, 0.5835, 0.8241], ["Ca", 0.5832, 0.298, 0.6544], ["Ca", 0.1339, 0.4885, 0.5962], ["O", 0.4348, 0.9186, 0.5259], ["O", 0.2202, 0.7002, 0.9262], ["O", 0.7373, 0.3143, 0.3633], ["Hf", 0.7407, 0.0486, 0.7406], ["O", 0.6831, 0.6405, 0.9991], ["Hf", 0.8177, 0.5115, 0.0598], ["Hf", 0.6025, 0.0546, 0.9878], ["O", 0.6754, 0.4426, 0.1167], ["O", 0.8452, 0.7699, 0.3794], ["O", 0.4481, 0.0239, 0.3002], ["O", 0.211, 0.6743, 0.6866], ["O", 0.6986, 0.6308, 0.6905], ["O", 0.3891, 0.4792, 0.0072], ["O", 0.6952, 0.0752, 0.3468], ["Hf", 0.8718, 0.551, 0.7243], ["Ca", 0.8121, 0.8115, 0.0196], ["O", 0.9713, 0.2167, 0.5389], ["O", 0.9352, 0.1984, 0.2517], ["O", 0.7809, 0.3971, 0.6239], ["Ca", 0.0864, 0.6622, 0.062], ["O", 0.7496, 0.1688, 0.5868], ["O", 0.9991, 0.411, 0.7252], ["Hf", 0.0906, 0.3954, 0.9168], ["O", 0.2364, 0.4464, 0.8105], ["Ca", 0.7325, 0.7528, 0.5413], ["Hf", 0.0716, 0.7468, 0.783], ["O", 0.5209, 0.4296, 0.822], ["O", 0.4706, 0.6662, 0.9395], ["O", 0.3694, 0.8781, 0.7557], ["O", 0.4903, 0.1594, 0.5232], ["O", 0.4785, 0.2049, 0.0061], ["Hf", 0.3244, 0.2671, 0.4676], ["O", 0.7182, 0.1627, 0.0734], ["O", 0.5158, 0.6859, 0.2164], ["Hf", 0.0036, 0.0405, 0.2237], ["O", 0.3862, 0.6708, 0.4653], ["Hf", 0.4681, 0.5396, 0.3861], ["O", 0.9753, 0.0787, 0.0368], ["O", 0.9321, 0.3704, 0.0457], ["O", 0.9262, 0.0097, 0.3958], ["O", 0.928, 0.0662, 0.7391], ["O", 0.2483, 0.2999, 0.0011], ["Hf", 0.9028, 0.261, 0.6998], ["Hf", 0.304, 0.4157, 0.1551], ["Hf", 0.7775, 0.9187, 0.2977], ["Hf", 0.327, 0.5963, 0.8403], ["O", 0.9022, 0.6481, 0.1291], ["Ca", 0.6069, 0.277, 0.1962], ["O", 0.664, 0.9066, 0.139], ["O", 0.0807, 0.7508, 0.2409], ["O", 0.9158, 0.7215, 0.6952], ["O", 0.3108, 0.2743, 0.2749], ["O", 0.8916, 0.487, 0.2963], ["Hf", 0.0465, 0.9982, 0.8861], ["O", 0.3674, 0.2556, 0.7142], ["Hf", 0.9578, 0.6514, 0.3272], ["O", 0.6855, 0.9402, 0.6091]]}, "run_times": ["r²SCAN and HSE06 on the channel's crystal in our DFT code (8 atoms): 8 s on 16 vCPUs (Intel Xeon).", "melt, quench and vibrations of the glass with PET-MAD, 6 runs (100 atoms): 1,491 to 6,026 s each on 4 vCPUs (AMD EPYC).", "r²SCAN relaxation of the glass in our DFT code, 6 runs (100 atoms): 121 to 696 s each on 16 vCPUs (AMD EPYC).", "levels of the glass in our DFT code, once with HSE06 and twice with dielectric-dependent PBE0, 6 runs (100 atoms): 595 to 1,280 s each on 16 vCPUs (AMD EPYC, Intel Xeon).", "melt and quench of the insulator on the channel with PET-MAD, 10 runs (277 atoms): 657 to 1,411 s each on 16 vCPUs (AMD EPYC, Intel Xeon).", "r²SCAN relaxation of the stack in our DFT code, 10 runs (373 atoms): 231 to 548 s each on 16 vCPUs (AMD EPYC, Intel Xeon)."]}